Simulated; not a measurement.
{"formula": "Ba2Bi2O2Se3", "space_group": "C2/m", "property": "surface energy and band edges", "of": {"face": "(2 0 -1)", "termination": "Se, with Bi at 1.45 Å beneath it as cut"}, "method": {"name": "r²SCAN+rVV10 on a slab, with HSE06 for the band edges that are marked so", "program": "dft", "known_error": "In our tests on ten faces, ionisation energies were on average 0.4 eV off in HSE06 and 0.8 in r²SCAN, and up to 1.1 and 1.7 too low (MgO), and seven faces' affinities 0.3 and 0.4 eV off on average, and up to 0.9 and 1.2; the surface energy is untested."}, "notes": ["The cut breaks 11.5 Ba–Se (3.51 Å) bonds per nm², for the two new faces together.", "The slab is bare and stoichiometric. A learned potential (PET-OMat) chose its cut and starting positions, from which r²SCAN+rVV10 relaxed it, with its middle held. A reconstruction may have been missed.", "The remaining notes are on the crystal's structure and ground state.", "Without spin–orbit coupling, the gap in r²SCAN+rVV10 of a compound of Pb, Bi or Po can be far wider than the real one, as it is in PbTe and Bi₂Te₃.", "With spin–orbit coupling a gap in r²SCAN+rVV10 is usually too narrow, so it needn't be nearer the real one than the gap without."], "structure": {"cell": {"a": 13.905, "b": 4.18, "c": 9.781, "beta": 123.6}, "sites": [["Ba", "4i", 0.0989, 0, 0.3963], ["Bi", "4i", 0.3135, 0, 0.8668], ["O", "4i", 0.3138, 0, 0.6543], ["Se", "2a", 0, 0, 0], ["Se", "4i", 0.3611, 0, 0.2709]], "relaxed_in": "r²SCAN+rVV10", "starting_structure": "a measured one from the Crystallography Open Database", "slab": {"atoms": 27, "thickness_A": 20.5, "surface_cell": {"a": 4.18, "b": 8.55, "gamma": 75.9}}}, "values": {"surface_energy_J_per_m2": 0.44, "ionisation_energy_eV": 5.01, "electron_affinity_eV": 3.39, "ionisation_energy_hse06_eV": 5.15, "electron_affinity_hse06_eV": 3.27, "gap_at_face_eV": 1.62, "tensile_surface_stress_averaged_over_directions_N_per_m": -0.2, "outer_atoms_move_out_from_slab_middle_A": {"Se": -0.13}}, "ground_state": {"method": "r²SCAN+rVV10", "program": "dft", "energy_above_hull_meV_per_atom": 0, "magnetic_order": "none"}, "notes_on_the_results": {"notes": ["The values leave out spin–orbit coupling, which takes the crystal's gap from 1.62 to 1.18 eV, and can move both band edges.", "The remaining notes are on the crystal's structure and ground state.", "The crystal's relaxation began in space group P2_1/c with 18 atoms in the primitive cell, and ended within 0.03 Å of the higher symmetry of space group C2/m."]}, "run_times": {"this_property": ["The learned potential PET-OMat, first guess at the structure, which DFT may not use (9 atoms): 14 s on 4 vCPUs (AMD EPYC).", "The learned potential PET-OMat, screening and relaxations of candidate slabs, 3 runs (at most 128 atoms): from 37 s (1 face) to 4.5 min (14 faces) on 16 vCPUs (AMD EPYC), summing to 6.2 min.", "r²SCAN+rVV10 relaxation in a fixed cell, 6 runs (cell with vacuum): from 11 s (18 atoms, 8 k-points, 6 steps) to 88 s (72 atoms, 4 k-points, 7 steps) on 16 vCPUs (AMD EPYC), summing to 4.9 min.", "r²SCAN+rVV10 single point, 9 runs: from 8 s (18 atoms, 3×3×3 k-mesh) to 72 s (72 atoms, 6 k-points, cell with vacuum) on 16 vCPUs (AMD EPYC), summing to 4.0 min.", "r²SCAN+rVV10 single point, 3 runs: from 11 s (18 atoms, 6 k-points, cell with vacuum) to 15 s (9 atoms, 60 k-points) on 4 vCPUs (AMD EPYC), summing to 37 s.", "r²SCAN+rVV10 single point with band energies, 3 runs (cell with vacuum): from 40 s (27 atoms, 15 k-points, bands at 35 k-points) to 2.5 min (72 atoms, 6 k-points, bands at 14 k-points) on 16 vCPUs (AMD EPYC), summing to 4.6 min.", "r²SCAN+rVV10 single point with band energies, 2 runs (9 atoms, bands at 1 k-point): 8 s (36 k-points) and 9 s (54 k-points) on 4 vCPUs (AMD EPYC).", "HSE06 single point with band energies (9 atoms, 54 k-points, bands at 5 k-points): 27 s on 16 vCPUs (AMD EPYC).", "HSE06 single point (18 atoms, 6 k-points, cell with vacuum): 4.0 min on 16 vCPUs (AMD EPYC).", "HSE06 single point, 2 runs (4 k-points, cell with vacuum): 85 s (36 atoms) and 2.9 min (45 atoms) on 16 vCPUs (AMD EPYC).", "Together these used 7.7 vCPU-hours.", "These runs were for 3 cuts of its faces together."]}}